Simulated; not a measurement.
{"formula": "Mg3Mn2Al18", "space_group": "Fd-3m", "property": "shifts of the vibrations at Γ with pressure", "method": {"name": "harmonic modes at Γ, from force constants by displacements in r²SCAN, in cells with 2% less and more volume, with the shape and atoms relaxed, in the same magnetic order", "program": "The DFT code, with our own scripts for the modes and their slopes", "known_error": "In our only test on a metal, Sb, the slope was nearly twice the measured one, while in 14 insulators without moments, half of 62 measured slopes, all under 10 cm⁻¹ per GPa, were met within 0.4."}, "notes": ["A Grüneisen parameter is −d ln ν/d ln V, and a slope is that times the frequency over the bulk modulus, both at zero pressure and 0 K.", "In our tests, two codes' Grüneisen parameters differed by up to 0.15 for lines above 170 cm⁻¹, and mostly by up to 0.4 for those from 90 to 150, and none under 90 was compared. For a line near 90 cm⁻¹ that pressure softens fast, they were −5.9 and −4.4.", "In our tests on 20 non-magnetic metals in r²SCAN, 1.5 times the k-points along each axis changed the highest line's Grüneisen parameter by 3% or less in 18, and by 10 and 14% in the other two.", "The k-points can move a metal's low modes far: in our tests a denser mesh raised one by half in one metal, and made a large imaginary one real in another.", "The remaining notes are on the crystal's structure and ground state.", "r²SCAN can give a metal moments that are too large, or that the real one lacks, and can choose the wrong order."], "caution": "Some of these results are doubtful; see the notes after them.", "values": {"highest_mode_slope_cm-1_per_GPa": 7.6, "highest_mode_gruneisen_parameter": 1.54, "least_gruneisen_parameter_of_modes_from_50_cm-1": 0.5, "modes": [{"frequency_cm-1": 120, "symmetry": "T2u", "allowed_in": "neither Raman nor infrared", "gruneisen_parameter": 1.6, "slope_cm-1_per_GPa": 2.5, "kinetic_energy_and_motion": "Al 82%, Mn 16%"}, {"frequency_cm-1": 122, "symmetry": "T1u", "allowed_in": "infrared", "gruneisen_parameter": 2.5, "slope_cm-1_per_GPa": 3.8, "kinetic_energy_and_motion": "Mg 83%"}, {"frequency_cm-1": 129, "symmetry": "T1g", "allowed_in": "neither Raman nor infrared", "gruneisen_parameter": 1.5, "slope_cm-1_per_GPa": 2.5, "kinetic_energy_and_motion": "Al 100%"}, {"frequency_cm-1": 135, "symmetry": "A2g", "allowed_in": "neither Raman nor infrared", "gruneisen_parameter": 0.5, "slope_cm-1_per_GPa": 0.9, "kinetic_energy_and_motion": "Al 100%"}, {"frequency_cm-1": 144, "symmetry": "Eg", "allowed_in": "Raman", "gruneisen_parameter": 1.9, "slope_cm-1_per_GPa": 3.3, "kinetic_energy_and_motion": "Al 100%"}, {"frequency_cm-1": 144, "symmetry": "T2g", "allowed_in": "Raman", "gruneisen_parameter": 1.9, "slope_cm-1_per_GPa": 3.4, "kinetic_energy_and_motion": "Al 68%, Mg 32%"}, {"frequency_cm-1": 150, "symmetry": "T2u", "allowed_in": "neither Raman nor infrared", "gruneisen_parameter": 1.8, "slope_cm-1_per_GPa": 3.4, "kinetic_energy_and_motion": "Mg 49%, Al 48%"}, {"frequency_cm-1": 152, "symmetry": "Eu", "allowed_in": "neither Raman nor infrared", "gruneisen_parameter": 2.0, "slope_cm-1_per_GPa": 3.7, "kinetic_energy_and_motion": "Al 67%, Mn 17%, Mg 16%"}, {"frequency_cm-1": 160, "symmetry": "T2g", "allowed_in": "Raman", "gruneisen_parameter": 1.9, "slope_cm-1_per_GPa": 3.7, "kinetic_energy_and_motion": "Al 54%, Mg 46%"}, {"frequency_cm-1": 164, "symmetry": "Eu", "allowed_in": "neither Raman nor infrared", "gruneisen_parameter": 1.6, "slope_cm-1_per_GPa": 3.2, "kinetic_energy_and_motion": "Al 60%, Mg 40%"}, {"frequency_cm-1": 167, "symmetry": "T1u", "allowed_in": "infrared", "gruneisen_parameter": 2.1, "slope_cm-1_per_GPa": 4.3, "kinetic_energy_and_motion": "Mg 53%, Al 32%, Mn 15%"}, {"frequency_cm-1": 169, "symmetry": "T2u", "allowed_in": "neither Raman nor infrared", "gruneisen_parameter": 1.7, "slope_cm-1_per_GPa": 3.7, "kinetic_energy_and_motion": "Al 64%, Mn 27%"}, {"frequency_cm-1": 172, "symmetry": "T1g", "allowed_in": "neither Raman nor infrared", "gruneisen_parameter": 1.53, "slope_cm-1_per_GPa": 3.3, "kinetic_energy_and_motion": "Al 100%"}, {"frequency_cm-1": 175, "symmetry": "T1u", "allowed_in": "infrared", "gruneisen_parameter": 1.89, "slope_cm-1_per_GPa": 4.1, "kinetic_energy_and_motion": "Al 89%"}, {"frequency_cm-1": 181, "symmetry": "T2u", "allowed_in": "neither Raman nor infrared", "gruneisen_parameter": 1.65, "slope_cm-1_per_GPa": 3.7, "kinetic_energy_and_motion": "Al 61%, Mn 37%"}, {"frequency_cm-1": 183, "symmetry": "T1g", "allowed_in": "neither Raman nor infrared", "gruneisen_parameter": 1.8, "slope_cm-1_per_GPa": 4.1, "kinetic_energy_and_motion": "Al 100%"}, {"frequency_cm-1": 189, "symmetry": "T2g", "allowed_in": "Raman", "gruneisen_parameter": 1.95, "slope_cm-1_per_GPa": 4.6, "kinetic_energy_and_motion": "Al 82%, Mg 18%"}, {"frequency_cm-1": 199, "symmetry": "Eu", "allowed_in": "neither Raman nor infrared", "gruneisen_parameter": 1.85, "slope_cm-1_per_GPa": 4.6, "kinetic_energy_and_motion": "Mn 75%, Al 15%"}, {"frequency_cm-1": 205, "symmetry": "T1u", "allowed_in": "infrared", "gruneisen_parameter": 1.77, "slope_cm-1_per_GPa": 4.6, "kinetic_energy_and_motion": "Mn 83%, Al 16%"}, {"frequency_cm-1": 206, "symmetry": "A2u", "allowed_in": "neither Raman nor infrared", "gruneisen_parameter": 1.5, "slope_cm-1_per_GPa": 3.9, "kinetic_energy_and_motion": "Mg 87%"}, {"frequency_cm-1": 207, "symmetry": "T1u", "allowed_in": "infrared", "gruneisen_parameter": 1.67, "slope_cm-1_per_GPa": 4.3, "kinetic_energy_and_motion": "Al 67%, Mg 25%"}, {"frequency_cm-1": 207, "symmetry": "A1u", "allowed_in": "neither Raman nor infrared", "gruneisen_parameter": 2.0, "slope_cm-1_per_GPa": 5.2, "kinetic_energy_and_motion": "Al 100%"}, {"frequency_cm-1": 212, "symmetry": "Eg", "allowed_in": "Raman", "gruneisen_parameter": 1.79, "slope_cm-1_per_GPa": 4.8, "kinetic_energy_and_motion": "Al 100%"}, {"frequency_cm-1": 219, "symmetry": "T1u", "allowed_in": "infrared", "gruneisen_parameter": 2.02, "slope_cm-1_per_GPa": 5.5, "kinetic_energy_and_motion": "Mg 46%, Al 33%, Mn 21%"}, {"frequency_cm-1": 223, "symmetry": "T2u", "allowed_in": "neither Raman nor infrared", "gruneisen_parameter": 1.96, "slope_cm-1_per_GPa": 5.5, "kinetic_energy_and_motion": "Al 70%, Mg 30%"}, {"frequency_cm-1": 224, "symmetry": "T2g", "allowed_in": "Raman", "gruneisen_parameter": 2.04, "slope_cm-1_per_GPa": 5.7, "kinetic_energy_and_motion": "Al 99%"}, {"frequency_cm-1": 226, "symmetry": "T1g", "allowed_in": "neither Raman nor infrared", "gruneisen_parameter": 1.61, "slope_cm-1_per_GPa": 4.6, "kinetic_energy_and_motion": "Al 100%"}, {"frequency_cm-1": 227, "symmetry": "Eu", "allowed_in": "neither Raman nor infrared", "gruneisen_parameter": 2.0, "slope_cm-1_per_GPa": 5.7, "kinetic_energy_and_motion": "Al 64%, Mg 29%"}, {"frequency_cm-1": 234, "symmetry": "T2u", "allowed_in": "neither Raman nor infrared", "gruneisen_parameter": 1.65, "slope_cm-1_per_GPa": 4.8, "kinetic_energy_and_motion": "Al 95%"}, {"frequency_cm-1": 242, "symmetry": "T2g", "allowed_in": "Raman", "gruneisen_parameter": 1.77, "slope_cm-1_per_GPa": 5.3, "kinetic_energy_and_motion": "Al 98%"}, {"frequency_cm-1": 243, "symmetry": "A2u", "allowed_in": "neither Raman nor infrared", "gruneisen_parameter": 1.42, "slope_cm-1_per_GPa": 4.3, "kinetic_energy_and_motion": "Mn 92%"}, {"frequency_cm-1": 245, "symmetry": "T1u", "allowed_in": "infrared", "gruneisen_parameter": 1.76, "slope_cm-1_per_GPa": 5.4, "kinetic_energy_and_motion": "Mg 52%, Al 37%"}, {"frequency_cm-1": 252, "symmetry": "A1g", "allowed_in": "Raman", "gruneisen_parameter": 1.78, "slope_cm-1_per_GPa": 5.6, "kinetic_energy_and_motion": "Al 100%"}, {"frequency_cm-1": 254, "symmetry": "T1u", "allowed_in": "infrared", "gruneisen_parameter": 1.76, "slope_cm-1_per_GPa": 5.6, "kinetic_energy_and_motion": "Al 79%"}, {"frequency_cm-1": 254, "symmetry": "A2u", "allowed_in": "neither Raman nor infrared", "gruneisen_parameter": 1.79, "slope_cm-1_per_GPa": 5.7, "kinetic_energy_and_motion": "Al 83%"}, {"frequency_cm-1": 259, "symmetry": "T1g", "allowed_in": "neither Raman nor infrared", "gruneisen_parameter": 1.71, "slope_cm-1_per_GPa": 5.5, "kinetic_energy_and_motion": "Al 100%"}, {"frequency_cm-1": 264, "symmetry": "Eg", "allowed_in": "Raman", "gruneisen_parameter": 1.81, "slope_cm-1_per_GPa": 6.0, "kinetic_energy_and_motion": "Al 100%"}, {"frequency_cm-1": 280, "symmetry": "Eu", "allowed_in": "neither Raman nor infrared", "gruneisen_parameter": 1.75, "slope_cm-1_per_GPa": 6.1, "kinetic_energy_and_motion": "Al 96%"}, {"frequency_cm-1": 288, "symmetry": "T1u", "allowed_in": "infrared", "gruneisen_parameter": 1.72, "slope_cm-1_per_GPa": 6.2, "kinetic_energy_and_motion": "Al 96%"}, {"frequency_cm-1": 292, "symmetry": "A2u", "allowed_in": "neither Raman nor infrared", "gruneisen_parameter": 1.84, "slope_cm-1_per_GPa": 6.8, "kinetic_energy_and_motion": "Al 98%"}, {"frequency_cm-1": 293, "symmetry": "T2g", "allowed_in": "Raman", "gruneisen_parameter": 1.74, "slope_cm-1_per_GPa": 6.4, "kinetic_energy_and_motion": "Al 100%"}, {"frequency_cm-1": 298, "symmetry": "T2u", "allowed_in": "neither Raman nor infrared", "gruneisen_parameter": 1.9, "slope_cm-1_per_GPa": 7.1, "kinetic_energy_and_motion": "Al 92%"}, {"frequency_cm-1": 300, "symmetry": "T1u", "allowed_in": "infrared", "gruneisen_parameter": 1.79, "slope_cm-1_per_GPa": 6.7, "kinetic_energy_and_motion": "Al 84%"}, {"frequency_cm-1": 308, "symmetry": "A1g", "allowed_in": "Raman", "gruneisen_parameter": 1.93, "slope_cm-1_per_GPa": 7.4, "kinetic_energy_and_motion": "Al 100%"}, {"frequency_cm-1": 312, "symmetry": "Eu", "allowed_in": "neither Raman nor infrared", "gruneisen_parameter": 1.79, "slope_cm-1_per_GPa": 7.0, "kinetic_energy_and_motion": "Al 99%"}, {"frequency_cm-1": 317, "symmetry": "T2g", "allowed_in": "Raman", "gruneisen_parameter": 1.7, "slope_cm-1_per_GPa": 6.7, "kinetic_energy_and_motion": "Al 100%"}, {"frequency_cm-1": 321, "symmetry": "T2g", "allowed_in": "Raman", "gruneisen_parameter": 1.84, "slope_cm-1_per_GPa": 7.4, "kinetic_energy_and_motion": "Al 100%"}, {"frequency_cm-1": 331, "symmetry": "Eg", "allowed_in": "Raman", "gruneisen_parameter": 1.83, "slope_cm-1_per_GPa": 7.6, "kinetic_energy_and_motion": "Al 100%"}, {"frequency_cm-1": 338, "symmetry": "T1g", "allowed_in": "neither Raman nor infrared", "gruneisen_parameter": 1.45, "slope_cm-1_per_GPa": 6.1, "kinetic_energy_and_motion": "Al 100%"}, {"frequency_cm-1": 352, "symmetry": "T2u", "allowed_in": "neither Raman nor infrared", "gruneisen_parameter": 1.44, "slope_cm-1_per_GPa": 6.3, "kinetic_energy_and_motion": "Al 90%"}, {"frequency_cm-1": 364, "symmetry": "T1u", "allowed_in": "infrared", "gruneisen_parameter": 1.73, "slope_cm-1_per_GPa": 7.9, "kinetic_energy_and_motion": "Al 97%"}, {"frequency_cm-1": 385, "symmetry": "A1g", "allowed_in": "Raman", "gruneisen_parameter": 1.77, "slope_cm-1_per_GPa": 8.5, "kinetic_energy_and_motion": "Al 100%"}, {"frequency_cm-1": 388, "symmetry": "A2u", "allowed_in": "neither Raman nor infrared", "gruneisen_parameter": 1.78, "slope_cm-1_per_GPa": 8.6, "kinetic_energy_and_motion": "Al 100%"}, {"frequency_cm-1": 389, "symmetry": "T2g", "allowed_in": "Raman", "gruneisen_parameter": 1.64, "slope_cm-1_per_GPa": 8.0, "kinetic_energy_and_motion": "Al 100%"}, {"frequency_cm-1": 393, "symmetry": "T1u", "allowed_in": "infrared", "gruneisen_parameter": 1.54, "slope_cm-1_per_GPa": 7.6, "kinetic_energy_and_motion": "Al 88%"}], "bulk_modulus_GPa": 80}, "structure": {"origin_choice": 2, "cell": {"a": 14.394}, "sites": [["Mg", "8a", 0.125, 0.125, 0.125], ["Mg", "16c", 0, 0, 0], ["Mn", "16d", 0.5, 0.5, 0.5], ["Al", "48f", 0.488, 0.125, 0.125], ["Al", "96g", 0.0582, 0.0582, 0.326]], "relaxed_in": "r²SCAN", "starting_structure": "a calculated one from the Materials Project"}, "ground_state": {"method": "r²SCAN", "program": "dft", "energy_above_hull_meV_per_atom": 0, "magnetic_order": "ferromagnetic"}, "notes_on_the_results": {"notes": ["If it's really a metal, free electrons largely hide the infrared lines.", "A separate calculation of its harmonic spectrum, by frozen waves, found no imaginary mode at its own wavevectors."]}, "run_times": {"this_property": ["r²SCAN relaxation in a fixed cell, 3 runs (46 atoms, 5×5×5 k-mesh, spin-polarised, 3 steps): 35 to 50 s each on 16 vCPUs (AMD EPYC), summing to 2.2 min.", "r²SCAN finite-difference Γ-point phonons with their ground state, 3 runs (46 atoms, 5×5×5 k-mesh, spin-polarised): 19 to 22 min each on 16 vCPUs (AMD EPYC), summing to 61 min.", "Together these used 17 vCPU-hours."]}}